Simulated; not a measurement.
{"formula": "La2FeGa2Ge4", "space_group": "I4/mmm", "property": "magnetocrystalline anisotropy and orbital moments", "method": {"name": "r²SCAN with spin–orbit coupling, in the projected form, by second variation, summed by tetrahedra", "program": "dft", "known_error": "On 20 ferromagnetic metals in our tests, given their measured structures and orders, it had the measured easy direction for 16 and the anisotropy constant within a factor of two for 10, but another order can reverse its sign. r²SCAN has no unique form for spins that can tilt. On 60 random magnets with small cells, in the DFT code but with smearing, older PAW data and coarser k-meshes, the spin–orbit part in its multicollinear form, which we trust less, differed from the projected form's by a median of 21%, and had the other sign for 6. In the projected form, second variation came within 10% of self-consistent runs for 56 of the 58 of those that had both."}, "notes": ["The anisotropy is for 0 K, and includes the dipolar energy. We haven't tested the orbital moments against measurements.", "The remaining notes are on the crystal's structure and ground state.", "r²SCAN puts the magnetic metals Cr, Fe and Co too low in energy beside many of their compounds, so one that has been made can seem unstable, most of all where that element is among its competing phases.", "r²SCAN can give a metal moments that are too large, or that the real one lacks, and can choose the wrong order."], "caution": "The crystal's structure or ground state is in some doubt; see the notes after the results.", "values": {"anisotropy_constant_MJ_per_m3": 0.2, "anisotropy_energy_meV_per_magnetic_atom": 0.23, "easy_axis": "[110]", "hard_axis": "c", "direction_is_clear_of_the_k_point_error": true, "orbital_moments_μB": {"spins along [110]": {"Fe": 0.083}, "spins along [1 −1 0]": {"Fe": 0.078}}}, "structure": {"cell": {"a": 6.361, "c": 8.967}, "sites": [["La", "4d", 0, 0.5, 0.25], ["Fe", "2a", 0, 0, 0], ["Ga", "4e", 0, 0, 0.2862], ["Ge", "8h", 0.284, 0.284, 0]], "relaxed_in": "r²SCAN", "starting_structure": "a calculated one from the Alexandria database"}, "ground_state": {"method": "r²SCAN", "program": "dft", "energy_above_hull_meV_per_atom": 111, "magnetic_order": "antiferromagnetic"}, "notes_on_the_results": {"notes": ["In the calculated order, spins are opposed in 2/3 of the Fe–Fe pairs at 6.35 Å and in none at 8.97 Å. The real crystal's pattern can be another.", "Spin–orbit coupling is added to the collinear state by second variation. In r²SCAN the spin moments within atomic spheres are Fe ±2.81 μB.", "The easiest direction is [110]. Spins along [1 −1 0] cost 0.228 meV per magnetic atom more, and along c, the hardest, 0.266. The barrier between the first two is K = 0.201 MJ/m³, to within about 0.016 from the k-points and how they are summed. The order has less symmetry than the crystal, and this is for the domain whose spins are reversed by the shortest step along [1 −1 1] and kept by that along [111].", "In meV per magnetic atom, the energy along [1 −1 0] less that along [110] is made of +0.213 from spin–orbit coupling in second variation with smearing, +0.007 from removing the smearing and +0.009 from the dipolar fields between the atoms (without a sample's shape). Half the change in each element's spin–orbit energy is La +0.038, Fe +0.209, Ga +0.015, Ge −0.053. That splits what two elements cause together equally between them, and would add up to the first part if second order were exact.", "Orbital moments are means over a site's atoms, projected on orthogonalised (Löwdin) atomic orbitals, in second variation, and positive where parallel to the atom's spin.", "The dipolar part is summed over the spin density of the run without spin–orbit coupling. It leaves out each atom's field on itself, taking an atom to be all the points that lie nearest to it.", "In its projected form, r²SCAN sees the spin density only along the direction that is being tested, so a tilt of the spins away from that direction has no exchange field.", "The finest k-mesh has 864 points. The directions' energies are summed on it by tetrahedra, which have no smearing but converge more slowly with the k-mesh. The density, the spin and orbital moments and the elements' shares have a Gaussian smearing of 0.1 eV. The PAW data and the cutoff, of 561 eV, are the defaults of the DFT code.", "The remaining notes are on the crystal's structure and ground state.", "In its magnetic order, a distortion strains the crystal by up to 0.3%, which is averaged out in the structure that is given."]}, "run_times": {"this_property": ["r²SCAN single point (18 atoms, 108 k-points, spin-polarised): 20 s on 8 vCPUs (Intel Xeon).", "NumPy and SciPy, dipolar sum over the spin density: 7 s on 8 vCPUs (Intel Xeon).", "r²SCAN single point with force-theorem magnetic anisotropy, continued from the converged state (18 atoms, 108 k-points, 864-point k-mesh for the non-self-consistent bands, spin-polarised): 3.8 min on 8 vCPUs (Intel Xeon).", "Together these used 34 vCPU-minutes."]}}